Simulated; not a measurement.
{"formula": "Li3IrH6", "space_group": "Pnma", "property": "elastic stiffness", "method": {"name": "r²SCAN, from the stresses under small strains with the atoms relaxed, at 0 K", "program": "dft", "known_error": "In our tests of r²SCAN on semiconductors and insulators without moments, the bulk modulus was typically 6% from the measured one (167 crystals), and the shear modulus 4%, mostly too high (57)."}, "notes": ["The values leave out spin–orbit coupling.", "The remaining notes are on the crystal's structure and ground state.", "The gap in r²SCAN is typically 20 to 30% too narrow, by our tests.", "With spin–orbit coupling a gap in r²SCAN is usually too narrow, so it needn't be nearer the real one than the gap without."], "caution": "Some of these results are doubtful; see the notes after them.", "values": {"bulk_modulus_GPa": null, "shear_modulus_GPa": null, "young_modulus_GPa": null, "poisson_ratio": null, "elastically_stable": null, "elastic_constants_GPa": null, "density_g_per_cm3": 4.26}, "structure": {"cell": {"a": 8.464, "b": 4.742, "c": 8.501}, "sites": [["Li", "4c", 0.0401, 0.25, 0.1323], ["Li", "4c", 0.2292, 0.25, 0.7435], ["Li", "4c", 0.3977, 0.25, 0.0227], ["Ir", "4c", 0.2245, 0.25, 0.3971], ["H", "4c", 0.115, 0.25, 0.5585], ["H", "4c", 0.3294, 0.25, 0.2346], ["H", "8d", 0.1037, 0.0071, 0.3241], ["H", "8d", 0.1559, 0.5033, 0.9688]], "relaxed_in": "r²SCAN", "starting_structure": "a calculated one from the Materials Project"}, "ground_state": {"method": "r²SCAN", "program": "dft", "energy_above_hull_meV_per_atom": 0, "magnetic_order": "none"}, "notes_on_the_results": {"notes": ["A strain of about 1% moves atoms by up to 0.40 Å, and that cell ends about 2 meV per atom below the relaxed crystal. So the crystal is unstable, or only a small barrier keeps it from a lower structure, and there are no reliable elastic constants. Atoms of the site H4, counting that element's sites in the structure's order, move furthest, one of them roughly along [011], under the strain ε₃ = −1%, ε₆ = +1.5% (x along a and y in the plane of a and b).", "A linear fit to the stresses all the same gives, in GPa, C₁₁ = 80.5, C₁₂ = 7.9, C₁₃ = 20.8, C₂₂ = 94.6, C₂₃ = 21.9, C₃₃ = 77.1, C₄₄ = 27.3, C₅₅ = 23.3, C₆₆ = 2.3 (atoms relaxed under strains of about 1%, x along a and y in the plane of a and b). Hill's mean of those gives a bulk modulus of 39.1 GPa and a shear modulus of 16.3 GPa. These numbers may be far off, and don't count as results.", "That fit includes the lower structure's stress, so its numbers aren't this crystal's."]}, "run_times": {"this_property": ["r²SCAN relaxation in a fixed cell for the elastic constants, 6 runs (40 atoms, 54 k-points): from 13 s (4 steps) to 19 s (7 steps) on 16 vCPUs (AMD EPYC), summing to 99 s."]}}